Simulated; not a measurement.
{"formula": "RbBi3O4Br2", "space_group": "Amm2", "property": "relaxed structure and formation energy", "method": {"name": "r²SCAN", "program": "dft", "known_error": "On oxides and halides in our tests, it missed measured formation enthalpies by 0.07 eV per atom and volumes by 1% on average. Its competing phases and elements may have used any of our builds. Put on one zero, their energies agreed within 0.13 meV per atom in nine of ten, but about one magnetic run in fifty ended in another state."}, "notes": ["A learned potential took the relaxation's first steps, and DFT finished it. No distortion of lower symmetry was looked for, except any that an order of spins or orbitals brings, so the crystal may be unstable against one.", "The values with spin–orbit coupling rest on a further run, with no atom moved. All the others leave it out. In our tests on four compounds of Pb, formation energies lay 0.12 eV per atom below measured enthalpies on average without the coupling, and 0.03 below with it.", "The hull is built from a list of measured and predicted phases of these elements, in the same method. Most of those were relaxed by a learned potential and then loosely by DFT, which in a few left the potential's cell as it was.", "Without spin–orbit coupling, which lowers free atoms of Tl, Pb, Bi and Po, the cohesive energy is too high.", "A label such as Bi1 counts that element's sites, in the structure's order.", "The formation energy is relative to bcc Rb, rhombohedral Bi, O₂ molecules and solid Br₂.", "Our list of phases has no other structure of this formula, so none was compared.", "With spin–orbit coupling a gap in r²SCAN is usually too narrow, so it needn't be nearer the real one than the gap without."], "structure": {"cell": {"a": 5.651, "b": 5.632, "c": 13.735}, "sites": [["Rb", "2a", 0, 0, 0], ["Bi", "2a", 0, 0, 0.2846], ["Bi", "2b", 0.5, 0, 0.442], ["Bi", "2b", 0.5, 0, 0.783], ["O", "8f", 0.2628, 0.2373, 0.3617], ["Br", "2a", 0, 0, 0.6454], ["Br", "2b", 0.5, 0, 0.1319]], "relaxed_in": "r²SCAN", "before_relaxation": {"source": "a calculated one, made by putting other elements into a structure from the Materials Project or the Crystallography Open Database and relaxing it with the learned potential PET-OMat", "space_group": "Amm2", "cell": {"a": 5.718, "b": 5.685, "c": 14.087}, "sites": [["Rb", "2a", 0, 0, 0], ["Bi", "2a", 0, 0, 0.2844], ["Bi", "2b", 0.5, 0, 0.4386], ["Bi", "2b", 0.5, 0, 0.7824], ["O", "8f", 0.2615, 0.2391, 0.3611], ["Br", "2a", 0, 0, 0.6488], ["Br", "2b", 0.5, 0, 0.1347]]}}, "values": {"formation_energy_eV_per_atom": -1.418, "energy_above_hull_meV_per_atom": 19, "cohesive_energy_eV_per_atom": 3.58, "band_gap_eV": 2.76, "gap_is_direct": false, "least_direct_gap_eV": 3.04, "density_g_per_cm3": 7.11, "volume_Å3_per_atom": 21.86, "magnetic_order": "none", "formation_energy_with_spin_orbit_eV_per_atom": -1.288, "band_gap_with_spin_orbit_eV": 2.33, "least_direct_gap_with_spin_orbit_eV": 2.67, "dimensions_of_bonding": 3, "is_polar": true, "nearest_neighbours_Å": {"Bi–O": 2.19, "Rb–O": 2.83, "Rb–Br": 3.36, "Bi–Br": 3.4}, "neighbours": {"Rb": "4 O at 2.83 Å and 4 Br (2 at 3.36 and 2 at 3.45 Å) [distorted RbO₄Br₄ square antiprism]", "Bi1 and Bi3": "4 O at 2.26 to 2.27 Å and 4 Br at 3.40 to 3.52 Å", "Bi2": "4 O at 2.19 Å, 4 Bi at 3.56 Å and 4 Br (2 at 3.84 and 2 at 3.97 Å) [1 more Br at 4.26 Å]", "O": "3 Bi (1 at 2.19, 1 at 2.26 and 1 at 2.27 Å) and 1 Rb at 2.83 Å", "Br1": "6 Bi (4 at 3.40 and 2 at 3.97 Å) and 2 Rb at 3.45 Å", "Br2": "2 Rb at 3.36 Å and 4 Bi (2 at 3.50 and 2 at 3.52 Å)"}, "shortest_distances_of_other_pairs_Å": {"Rb–Bi": 3.91}, "lowest_mixture_of_other_formulas": [{"formula": "Bi24O31Br10", "space_group": "P1", "share_of_atoms": 0.5, "formation_energy_eV_per_atom": -1.3, "structure_is_from": "the Materials Project"}, {"formula": "Bi5O7Br", "space_group": "Cmce", "share_of_atoms": 0.3, "formation_energy_eV_per_atom": -1.299, "structure_is_from": "the Materials Project"}, {"formula": "RbBr", "space_group": "Fm-3m", "share_of_atoms": 0.2, "formation_energy_eV_per_atom": -1.989, "structure_is_from": "the Materials Project"}], "energy_above_that_mixture_meV_per_atom": 19}, "notes_on_the_results": {"notes": ["Through its 4 O and 4 Br, Bi1 shares faces with 4 Bi, edges with 6 Bi, and corners with 4 Bi. Through its 4 O and 4 Br, Bi2 shares a face with 1 Bi, edges with 8 Bi, and corners with 8 Bi. Through its 4 O and 4 Br, Bi3 shares faces with 5 Bi, edges with 2 Bi, and corners with 8 Bi. That count leaves out Rb.", "No moments survive from a start with parallel spins.", "The band gap is indirect, from a point near k = (0.06, 0.36, 1) to the zone-boundary point k = (0, 0, 1). The least direct gap lies at the zone-boundary point k = (0, 0, 1). Here k is in the reciprocal axes of the conventional cell.", "Without spin–orbit coupling, a wide gap in r²SCAN of an oxide of Bi is typically within about 10% of the measured edge of absorption."]}, "run_times": {"relaxation_and_ground_state": ["r²SCAN single point, 3 runs (10 atoms): from 6 s (36 k-points) to 30 s (48 k-points, spin-polarised) on 4 vCPUs (Intel Xeon), summing to 52 s.", "r²SCAN relaxation (10 atoms, 48 k-points, 5 steps): 16 s on 4 vCPUs (Intel Xeon).", "r²SCAN single point with band energies, 3 runs (10 atoms, 48 k-points): from 9 s (bands at 17 k-points) to 22 s (bands at 23 k-points) on 4 vCPUs (Intel Xeon), summing to 52 s.", "r²SCAN+SOC single point with band energies, 2 runs (10 atoms, 36 k-points): 13 s (bands at 12 k-points) and 17 s (with a search for the band edges over many further k-points) on 16 vCPUs (Intel Xeon).", "Together these used 16 vCPU-minutes."]}}